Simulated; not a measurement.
{"formula": "CrNpO4(OH)2", "space_group": "P-1", "property": "refractive index and optical absorption", "method": {"name": "r²SCAN by independent particles, moved to HSE06's gap, without excitons, local fields, phonons or spin–orbit coupling", "program": "dft"}, "notes": ["HSE06 can hold up moments and open a false gap in a compound that is really a metal, as many with one d electron or a mixed valence are.", "Coordinates of k are in the reciprocal axes of the conventional cell.", "The remaining notes are on the crystal's structure and ground state.", "A partly filled 5f shell has several states in r²SCAN, and a calculation can end in one that is up to 0.1 eV per atom above the lowest, with another gap and another ranking of the magnetic orders.", "The ground state's moments on neptunium are the spins alone, without the orbital moments that spin–orbit coupling brings. The real moments on neptunium, and their order, may be quite different, or they may vanish.", "r²SCAN puts the filled 5f levels of neptunium too high and the empty ones too low, so the real gap may be much wider than r²SCAN's, as it was by 1.5 to 2 eV in our tests of three dioxides.", "The ground state's two gaps alone don't show whether spin–orbit coupling has inverted the bands.", "r²SCAN can choose the wrong magnetic order, or give one to a crystal that really has none."], "caution": "Some of these results are doubtful; see the notes after them.", "values": {"refractive_index_at_589_nm": null, "onset_of_direct_absorption_at_1_per_μm_eV": null}, "structure": {"cell": {"a": 4.922, "b": 5.082, "c": 5.397, "alpha": 63.33, "beta": 89.59, "gamma": 63.52}, "sites": [["Cr", "1a", 0, 0, 0], ["Np", "1f", 0.5, 0, 0.5], ["O", "2i", 0.0775, 0.5365, 0.2307], ["O", "2i", 0.2565, 0.8641, 0.7528], ["O", "2i", 0.3654, 0.8789, 0.253], ["H", "2i", 0.1124, 0.4751, 0.7863]], "relaxed_in": "r²SCAN", "starting_structure": "a calculated one from the Alexandria database"}, "ground_state": {"method": "r²SCAN", "program": "dft", "energy_above_hull_meV_per_atom": 98, "magnetic_order": "ferromagnetic", "kind_of_order_is_decided_in_this_method": false}, "notes_on_the_results": {"notes": ["The unshifted direct gap is under 0.15 eV. The dipoles grow as one over that gap, and a shift doesn't shrink them, so the absorption near the edge can be far too high. So none of the figures in these notes is given as a value.", "Optical spectrum by independent particles, in the DFT code with r²SCAN, without excitons, local fields, phonons or spin–orbit coupling. Every transition is moved up by 1.84 eV, which makes the least direct gap 1.94 eV, as in HSE06. That is also its band gap, to within 0.02 eV.", "The transition across r²SCAN's least direct gap, at the zone-boundary point k = (0, 0.5, 0), is forbidden or nearly so: its Kane energy 2|p|²/m is under 0.01 eV. No transition at that point up to 3.0 eV higher has a mean Kane energy of 1 eV.", "Averaged over polarisations, absorption reaches 1 per μm (10⁴ cm⁻¹) at 1.94 eV, which is 0.02 eV above the band gap of 1.92 eV, and 10 per μm at 2.51 eV. At 589 nm (2.10 eV) it is 4.4 per μm.", "Some polarisation reaches 1 per μm at 1.94 eV, and at 2.11 eV all of them do, a spread of 0.17 eV. The first polarisation lies at 20° from b and the last at 35° from a, 86° apart.", "Up to 9 eV, the mean ε₂, smoothed by 0.1 eV, has peaks of 5.0 at 2.9 eV, 3.6 at 4.7 eV and 5.4 at 6.8 eV.", "With the ions held, the mean permittivity is 5.82 in the static limit, for a long-wave index of 2.41 and a birefringence of 0.599. At 589 nm the mean refractive index is 2.80 (2.19 nearly perpendicular to the ac plane, 2.84 at 18° from a and 3.27 at 16° from c), with a birefringence of 1.079. That photon's energy lies above the direct gap, so the index there is the real part of a complex one, and can change fast with the wavelength. The mean index rises by 0.4620 from 656 to 486 nm, for an Abbe number of 3.9, which doesn't count, since the crystal absorbs at or near those wavelengths.", "Sunlight (AM1.5G) offers 16.4 mA/cm² above the band gap of 1.92 eV, of which a film 500 nm thick on a mirror, with no reflection at its front, absorbs 15.4. With only the radiative loss of a perfect absorber with that gap, the film's efficiency would be 23.0%.", "The shift exceeds the gap that it corrects, so the strength of the absorption near the edge is uncertain. In a magnet one shift for all transitions is crude, and those within an ion's own shell, which colour many such crystals, are missing. With Np, spin–orbit coupling could lower the edge by anything from almost nothing to about 1.2 eV, and no value from this spectrum is corrected for that. If p, d or f levels of Np form a band edge, spin–orbit coupling mixes them, which can brighten a weak or forbidden transition, though not one that parity forbids, and can shrink the spread between polarisations. r²SCAN misplaces the f levels of Np, so the transitions from or to them are unreliable.", "The remaining notes are on the crystal's structure and ground state.", "The magnetic order is undecided, since the lowest states are too close to rank with confidence.", "The gap depends on the order: in r²SCAN and on the same k-points, another state, with opposed spins and no net moment, has a gap of 0.29 eV."], "on_the_method": {"known_error": "Our tests don't cover a spectrum that fails its checks."}}, "run_times": {"this_property": ["HSE06 single point with band energies, 2 runs (10 atoms, 80 k-points, bands at 5 k-points, spin-polarised): 2.5 to 2.6 min each on 16 vCPUs (Intel Xeon).", "PBEsol+U single point, 8 runs (10 atoms, 3×3×3 k-mesh, spin-polarised): 11 to 16 s each on 4 vCPUs (Intel Xeon), summing to 1.8 min.", "PBEsol+U search for the lowest filling of the orbitals (10 atoms, 3×3×3 k-mesh, spin-polarised, light settings): 37 s on 4 vCPUs (Intel Xeon).", "r²SCAN single point with independent-particle optics, 2 runs (10 atoms, 960 k-points, spin-polarised): 48 s (1 k-point for the optics, 29 empty bands) and 4.9 min (43 empty bands, k·p interpolation between the k-points) on 16 vCPUs (AMD EPYC).", "Together these used 3.1 vCPU-hours."]}}